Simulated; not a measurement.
{"formula": "FePd9Au2", "space_group": "P4/mmm", "property": "orbital make-up of the electronic states", "method": {"name": "r²SCAN, with Löwdin's projections of the states", "program": "our DFT code", "known_error": "In our tests on 61 crystals, our DFT code and VASP agreed within 0.05 eV on a centre and 1 point on a share nine times in ten, but another choice of orbitals often changes a share by 10 to 60% of itself, and typically moves a centre by 0.1 eV, or by 0.3 for an early metal's d and 0.7 for a metal's p."}, "notes": ["Our DFT code projects the states on free atoms' orbitals, made orthogonal by Löwdin's method, and our own script averages over energy, so counts and shares are approximate.", "A shell's centre is the mean energy of the middle 80% of its filled states, over all its element's atoms, and its marks are the means around their 10% and 90% points. Its count includes its share of the bonds, so a formally empty shell has one too.", "Energies are from the Fermi level, and states are counted down to −12 eV. A shell may have gaps between its marks, so its centre is a mean and needn't be a level. Weight in a distant band can pull a mark far out, and the centre too.", "Densities of states are of both spins, and are converged to about 5%, except beside narrow peaks and in dips. Those at the Fermi level are averaged over about 0.1 eV, so beside a steep edge they take in its tail.", "The rest of the states lies in shells that aren't named, such as most elements' outer s, or in no orbital, as between the atoms. Most metals' empty p shells aren't projected on, so their neighbours' counts and shares take in part of that weight.", "These states are calculated without spin–orbit coupling, which would split Au 5d.", "The remaining notes are on the crystal's structure and ground state.", "r²SCAN puts the magnetic metals Cr, Fe and Co too low in energy beside many of their compounds, so one that has been made can seem unstable, most of all where that element is among its competing phases.", "r²SCAN can give a metal moments that are too large, or that the real one lacks, and can choose the wrong order."], "caution": "The crystal's structure or ground state is in some doubt; see the notes after the results.", "structure": {"cell": {"a": 3.936, "c": 11.741}, "sites": [["Fe", "1a", 0, 0, 0], ["Pd", "1c", 0.5, 0.5, 0], ["Pd", "2e", 0, 0.5, 0.5], ["Pd", "2h", 0.5, 0.5, 0.3276], ["Pd", "4i", 0, 0.5, 0.1566], ["Au", "2g", 0, 0, 0.3298]], "relaxed_in": "r²SCAN", "starting_structure": "a calculated one from the Alexandria database"}, "values": {"filled_shells": {"Fe 3d": {"electrons_per_atom": 6.3, "centre_eV": -4.08, "lower_mark_eV": -5.5, "upper_mark_eV": -1.4}, "Pd 4d": {"electrons_per_atom": 9.3, "centre_eV": -2.51, "lower_mark_eV": -4.9, "upper_mark_eV": -0.6}, "Au 5d": {"electrons_per_atom": 9.7, "centre_eV": -4.08, "lower_mark_eV": -5.4, "upper_mark_eV": -1.3}}, "states_at_the_fermi_level_per_eV_per_atom": 0.89, "mean_states_per_eV_per_atom_in_ranges_from_the_fermi_level": {"−1.5 to 0 eV": 1.64, "−0.3 to 0 eV": 1.12, "0 to 0.3 eV": 0.66, "0 to 1.5 eV": 0.53}, "shares_at_the_fermi_level_percent": {"Pd 4d": 83, "Fe 3d": 4, "Au 5d": 3, "the rest": 10}, "states_at_the_fermi_level_per_eV_per_atom_of_its_element": {"Fe 3d": 0.44, "Pd 4d": 0.98, "Au 5d": 0.18}}, "ground_state": {"method": "r²SCAN", "program": "our DFT code", "energy_above_hull_meV_per_atom": 9, "magnetic_order": "antiferromagnetic", "kind_of_order_is_decided_in_this_method": false}, "notes_on_the_results": {"notes": ["Within 1.5 eV of the Fermi level the density of states, per eV and atom and averaged over about 0.1 eV, is highest (2.04) at −1.25 eV. Within 1.5 eV of the Fermi level it is lowest (0.28) at +1.45 eV.", "The remaining notes are on the crystal's structure and ground state.", "The magnetic order is undecided, since the lowest states are too close to rank with confidence."]}, "run_times": {"this_property": ["Our DFT code, r²SCAN single point with density of states (24 atoms, 243 k-points, 867-point k-mesh for the density of states, spin-polarised): 86 s on 16 vCPUs (AMD EPYC)."]}}